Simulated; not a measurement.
{"formula": "Si2TeSe3", "space_group": "Cm", "property": "band gap", "method": {"name": "HSE06, without phonons or spin–orbit coupling, but for the values that name the coupling", "program": "dft", "known_error": "In our tests on 150 semiconductors to which it gave 1 to 4 eV, HSE06 missed the measured gap by 0.3 eV on average, and was up to about 1 eV too narrow in ionic ones."}, "notes": ["HSE06's band edges were sought on its k-mesh, at points where the ground state's bands lie at or near their edges, and where its own levels pointed to a narrower gap. So a place that symmetry doesn't fix is usually taken from those bands, and is only rough.", "The change that spin–orbit coupling makes to the gap is from HSE06 made self-consistent with it.", "Coordinates of k are in the reciprocal axes of the conventional cell."], "values": {"band_gap_eV": 2.05, "gap_type": "indirect", "valence_top_at": "near k = (0.6, 0, −0.63)", "conduction_bottom_at": "zone-boundary point k = (1, 0, 0)", "least_direct_gap_eV": 2.21, "least_direct_gap_at": "zone-boundary point k = (1, 0, 0)", "band_gap_with_spin_orbit_eV": 2.06, "least_direct_gap_with_spin_orbit_eV": 2.21}, "structure": {"cell": {"a": 11.357, "b": 5.985, "c": 6.254, "beta": 122.03}, "sites": [["Si", "4b", 0, 0.2455, 0], ["Te", "2a", 0.3642, 0, 0.6308], ["Se", "2a", 0.1268, 0, 0.9207], ["Se", "2a", 0.6198, 0, 0.3191], ["Se", "2a", 0.8801, 0, 0.0958]], "relaxed_in": "r²SCAN+rVV10", "starting_structure": "a calculated one from the Open Quantum Materials Database"}, "ground_state": {"method": "r²SCAN+rVV10", "program": "dft", "energy_above_hull_meV_per_atom": 31, "band_gap_eV": 1.49, "band_gap_with_spin_orbit_eV": 1.5, "magnetic_order": "none"}, "run_times": {"this_property": ["HSE06 single point with band energies, 2 runs (6 atoms, bands at 2 k-points): 54 s (3×3×3 k-mesh) and 69 s (100 k-points) on 16 vCPUs.", "HSE06+SOC single point with band energies (6 atoms, 3×3×3 k-mesh, bands at 2 k-points): 87 s on 16 vCPUs (AMD EPYC).", "Together these used 56 vCPU-minutes."]}}